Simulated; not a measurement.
{"material": "amorphous Zr₆₇W₂₁Si₁₂", "family": "amorphous metals", "design": {"base": "Zr", "second": "W", "second_percent": 21, "third": "Si", "third_percent": 12, "fourth": null, "fourth_percent": 0}, "nominal_atomic_percent": {"Si": 12.0, "W": 21.0, "Zr": 67.0}, "method": "One cell of this glass, which learned potentials quenched from the melt and DFT then relaxed. One cell's values scatter about the glass's. So fast a quench leaves more disorder than a real glass has, and the composition may really crystallise or unmix. VASP then calculated the cells in r²SCAN at one k-point, without spin. A cell counts as relaxed if no force is over 0.15 eV/Å. For the moduli, our DFT code relaxed the atoms of this cell further, to a tolerance of 0.01 eV/Å, in r²SCAN at one k-point, at VASP's volume and with spin treated as in VASP. Atoms moved by up to 1.31 Å, so the moduli are of a slightly different structure from the other values'. Our DFT code then relaxed the atoms again under each of six strains, at ±1%. A cell gives no moduli if an atom then moves by over 0.15 Å. One k-point is coarse for a metal, so a finer mesh could move the moduli either way. The moduli are Voigt's averages, an upper bound. Neighbours are counted within the mean of their solid-angle shells, and their means are over the atoms. The mean bond length averages each kind of bond's median. The formation energy is from the elements' crystals and molecules, whose runs had their own cutoff and k-meshes, with no correction.", "check_against_measurements": {"summary": "Against measurements on amorphous metals, this method's mean error, and its root-mean-square error in a change, were: density 3% high and 9% (31 cases); Young's modulus 9% low and 17% (58 cases, and 2 with no value). Over amorphous materials of all sorts, they were 1% high and 2% for 50 bond lengths, and 1% high and 13% for 53 coordination numbers. No formation energy or thermal conductivity was compared. Magnetisations were compared almost only for alloys rich in Fe, Co and Ni. The spins start parallel, so a dilute alloy can keep a moment here and really be no ferromagnet, as Co₄₅Y₅₅ did, with 0.12 T. Moduli for which DFT relaxed the atoms under strain, as here, weren't compared with measurements. In those that were, a learned potential proposed how the atoms shift, which relaxes them less fully, and so gives stiffer values. So this record's method is probably further below measured moduli, on average, than that comparison shows.", "properties": {"density": {"bar": "missed, with an error in a change of 9%, against a bar of 5.5% and 80% for predicting no change", "least_change_taken_as_resolved": "10%"}, "Young's modulus": {"bar": "unchecked", "least_change_taken_as_resolved": "22%"}}}, "atoms_in_the_cell": {"Si": 12, "W": 21, "Zr": 67}, "density_g_per_cm3": 8.373, "youngs_modulus_gpa": 78.424, "mean_coordination": 12.26, "mean_bond_length_angstrom": 3.082, "formation_energy_ev_per_atom": -0.067, "bulk_modulus_gpa": 118.552, "shear_modulus_gpa": 28.215, "failures": [], "structure_from_the_learned_potential": {"cubic_cell_side_angstrom": 12.709, "positions_angstrom": {"Si": [[2.215, 6.659, 1.33], [9.593, 8.104, 0.703], [4.671, 7.133, 9.21], [7.212, 0.037, 7.257], [1.059, 7.362, 10.032], [6.901, 10.508, 3.524], [9.801, 7.831, 8.707], [3.167, 2.357, 8.636], [2.078, 4.218, 4.283], [11.279, 2.029, 6.043], [6.401, 3.587, 1.853], [2.288, 0.644, 2.284]], "W": [[10.0, 3.56, 12.444], [5.11, 9.096, 7.697], [12.417, 0.081, 2.066], [8.589, 7.7, 11.028], [2.788, 10.749, 7.404], [0.519, 5.685, 3.076], [10.398, 6.022, 12.234], [6.092, 6.783, 11.342], [3.766, 1.209, 4.231], [1.502, 8.533, 12.302], [10.58, 10.436, 1.299], [2.793, 0.65, 6.74], [7.217, 4.498, 6.669], [3.673, 8.792, 5.543], [9.82, 2.27, 10.094], [3.442, 6.2, 3.645], [11.99, 7.343, 4.618], [2.826, 3.416, 6.428], [1.862, 6.618, 5.699], [2.528, 7.925, 7.943], [9.016, 10.26, 11.98]], "Zr": [[8.252, 2.159, 5.571], [8.703, 11.522, 5.194], [9.246, 8.684, 3.409], [3.317, 11.758, 12.161], [7.557, 2.005, 12.416], [11.782, 10.58, 3.843], [0.391, 2.327, 8.063], [12.665, 4.599, 6.059], [7.842, 5.798, 0.74], [8.163, 12.482, 10.226], [7.095, 9.085, 0.953], [9.871, 0.365, 7.665], [3.214, 6.247, 11.406], [4.986, 4.387, 9.044], [0.845, 1.792, 4.528], [7.384, 2.308, 8.824], [0.016, 12.235, 6.716], [8.468, 11.984, 1.851], [10.475, 9.408, 6.386], [3.251, 9.386, 10.2], [11.999, 3.023, 1.761], [9.876, 3.763, 7.633], [7.214, 6.844, 8.374], [4.78, 6.091, 6.442], [12.511, 10.995, 11.922], [11.441, 8.272, 11.176], [1.415, 10.789, 1.544], [10.529, 0.764, 3.774], [11.166, 5.484, 9.663], [4.873, 3.731, 4.086], [7.803, 10.112, 7.957], [4.487, 11.333, 2.442], [7.337, 5.56, 3.929], [0.792, 9.355, 5.998], [10.439, 5.794, 2.301], [5.301, 2.048, 6.724], [4.911, 1.413, 10.664], [5.048, 11.895, 8.814], [8.924, 2.878, 2.274], [0.372, 5.594, 12.406], [1.894, 5.105, 8.618], [10.426, 0.727, 12.655], [5.389, 8.253, 3.377], [12.335, 7.26, 7.666], [11.763, 0.274, 9.868], [12.322, 3.064, 11.033], [10.374, 4.093, 4.491], [5.26, 11.412, 5.686], [1.997, 8.547, 3.293], [4.92, 5.875, 1.436], [4.06, 8.812, 0.529], [1.075, 1.01, 12.621], [10.308, 10.425, 9.483], [12.227, 8.067, 1.58], [7.059, 8.499, 5.668], [0.514, 9.957, 9.083], [6.168, 11.845, 12.475], [4.57, 1.628, 1.088], [5.517, 4.11, 11.951], [2.188, 11.575, 4.483], [9.584, 6.503, 6.157], [6.33, 9.4, 10.52], [2.035, 12.707, 9.524], [2.409, 3.783, 1.645], [6.467, 0.892, 3.408], [2.653, 3.176, 11.155], [8.197, 4.736, 10.416]]}}, "structure_relaxed_by_dft": {"cubic_cell_side_angstrom": 12.692, "positions_angstrom": {"Si": [[2.129, 6.581, 1.357], [9.589, 8.294, 0.662], [4.49, 7.097, 9.166], [7.159, 0.237, 7.241], [0.976, 7.306, 9.978], [6.885, 10.456, 3.477], [9.917, 6.8, 9.252], [3.154, 2.334, 8.661], [2.158, 4.109, 4.201], [11.181, 2.144, 6.152], [6.46, 3.681, 1.751], [2.276, 0.769, 2.475]], "W": [[10.14, 3.716, 12.393], [4.944, 9.141, 7.691], [12.509, 0.169, 1.93], [8.399, 7.881, 11.091], [2.688, 10.764, 7.347], [0.443, 5.575, 3.112], [10.308, 6.191, 11.982], [5.956, 6.887, 11.296], [3.745, 1.381, 4.341], [1.43, 8.483, 12.296], [10.893, 10.61, 1.009], [2.741, 0.672, 6.775], [7.258, 4.648, 6.834], [3.627, 8.835, 5.473], [9.989, 2.252, 10.073], [3.459, 6.143, 3.637], [11.839, 7.341, 4.543], [2.825, 3.433, 6.422], [1.851, 6.634, 5.636], [2.429, 7.963, 7.849], [9.098, 10.484, 11.813]], "Zr": [[8.249, 2.293, 5.569], [8.592, 11.6, 5.215], [9.162, 8.536, 3.411], [3.766, 11.509, 11.949], [7.604, 2.178, 12.311], [11.79, 10.574, 3.647], [0.295, 2.266, 8.212], [0.066, 4.526, 6.065], [7.842, 5.857, 0.667], [8.075, 12.488, 10.132], [6.96, 9.072, 0.876], [9.849, 0.382, 7.698], [3.086, 6.207, 11.436], [5.055, 4.43, 9.042], [0.754, 1.806, 4.578], [7.41, 2.424, 8.911], [12.635, 12.205, 6.622], [8.744, 11.816, 2.086], [10.462, 9.472, 6.133], [3.07, 9.368, 10.135], [11.947, 2.945, 1.854], [9.909, 4.052, 7.722], [7.14, 7.114, 8.485], [4.741, 6.032, 6.44], [0.271, 11.086, 11.771], [11.463, 8.428, 11.153], [1.57, 10.825, 1.503], [10.578, 0.74, 3.916], [11.831, 4.9, 9.913], [4.982, 3.749, 4.021], [7.482, 10.328, 7.758], [4.465, 11.357, 2.488], [7.377, 5.526, 3.912], [0.717, 9.326, 5.901], [10.409, 5.712, 2.183], [5.307, 2.193, 6.73], [4.929, 1.407, 10.708], [4.944, 12.002, 8.742], [8.893, 2.826, 2.368], [0.186, 5.329, 12.663], [2.023, 5.148, 8.504], [10.188, 0.683, 0.041], [5.436, 8.154, 3.35], [12.195, 7.157, 7.636], [11.276, 12.384, 10.03], [12.437, 2.297, 11.404], [10.414, 4.253, 4.534], [5.196, 11.51, 5.669], [1.957, 8.517, 3.277], [4.866, 5.886, 1.365], [3.967, 8.744, 0.54], [1.862, 0.864, 12.595], [9.849, 9.641, 9.053], [12.16, 8.01, 1.599], [6.931, 8.502, 5.641], [0.274, 9.885, 8.863], [6.56, 12.04, 0.051], [4.632, 1.689, 1.112], [5.585, 4.165, 11.883], [2.18, 11.577, 4.513], [9.363, 6.698, 6.196], [6.249, 9.655, 10.519], [1.922, 12.646, 9.505], [2.395, 3.714, 1.587], [6.507, 0.882, 3.36], [2.566, 3.287, 11.106], [8.3, 4.851, 10.34]]}}, "run_times": ["tight r²SCAN relaxation in our DFT code, 6 runs (100 atoms): 36 to 145 s each on 16 vCPUs (AMD EPYC, Intel Xeon).", "r²SCAN relaxations in our DFT code at a strain of each sign, 31 runs (100 atoms): 59 to 227 s each on 16 vCPUs (AMD EPYC, Intel Xeon)."]}